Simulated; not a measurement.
{"formula": "LaPtCuGe2", "space_group": "P4/nmm", "property": "relaxed structure and formation energy", "method": {"name": "r²SCAN", "program": "dft", "known_error": "On alloys and other crystals with few anions or none in our tests, it missed measured formation enthalpies by 0.05 eV per atom and volumes by 1.5% on average. Its competing phases and elements may have used any of our builds. Put on one zero, their energies agreed within 0.13 meV per atom in nine of ten, but about one magnetic run in fifty ended in another state."}, "notes": ["A learned potential took the relaxation's first steps, and DFT finished it. No distortion of lower symmetry was looked for, except any that an order of spins or orbitals brings, so the crystal may be unstable against one.", "The values with spin–orbit coupling rest on a further run, with no atom moved. All the others leave it out.", "The hull is built from a list of measured and predicted phases of these elements, in the same method. Most of those were relaxed by a learned potential and then loosely by DFT, which in a few left the potential's cell as it was.", "In our tests the cohesive energies of 22 transition metals missed by 0.4 eV per atom on average, and a compound carries its elements' errors in proportion.", "The states at the Fermi level are averaged over about 0.1 eV.", "A label such as Ge1 counts that element's sites, in the structure's order.", "The formation energy is relative to double hcp La, fcc Pt, fcc Cu and diamond Ge.", "Our list of phases has no other structure of this formula, so none was compared."], "values": {"formation_energy_eV_per_atom": -0.826, "energy_above_hull_meV_per_atom": 0, "cohesive_energy_eV_per_atom": 5.08, "band_gap_eV": 0.0, "states_at_fermi_level_per_eV_per_atom": 0.36, "unenhanced_sommerfeld_coefficient_mJ_per_K2_per_mol_of_atoms": 0.86, "density_g_per_cm3": 9.52, "volume_Å3_per_atom": 18.94, "magnetic_order": "none", "formation_energy_with_spin_orbit_eV_per_atom": -0.82, "band_gap_with_spin_orbit_eV": 0.0, "states_at_fermi_level_with_spin_orbit_per_eV_per_atom": 0.38, "dimensions_of_bonding": 3, "is_polar": false, "nearest_neighbours_Å": {"Cu–Ge": 2.51, "Pt–Ge": 2.51, "La–Cu": 3.28}, "neighbours": {"La": "4 Cu at 3.28 Å, 8 Ge (4 at 3.28 and 4 at 3.38 Å) and 4 Pt at 3.33 Å [1 more Ge at 3.74 Å]", "Pt": "5 Ge (4 at 2.51 and 1 at 2.52 Å) and 4 La at 3.33 Å", "Cu": "4 Ge at 2.51 Å, 4 Cu at 3.06 Å and 4 La at 3.28 Å", "Ge1": "4 Pt at 2.51 Å, 4 Ge at 3.06 Å and 4 La at 3.38 Å", "Ge2": "4 Cu at 2.51 Å, 1 Pt at 2.52 Å and 4 La at 3.28 Å [1 more La at 3.74 Å]"}, "shortest_distances_of_other_pairs_Å": {"Pt–Pt": 3.97}, "lowest_mixture_of_other_formulas": [{"formula": "LaCu2Ge2", "space_group": "I4/mmm", "share_of_atoms": 0.5, "formation_energy_eV_per_atom": -0.601, "structure_is_from": "the Materials Project"}, {"formula": "LaPt2Ge2", "space_group": "P2_1/c", "share_of_atoms": 0.5, "formation_energy_eV_per_atom": -1.045, "structure_is_from": "the Materials Project"}], "energy_above_that_mixture_meV_per_atom": -3}, "structure": {"origin_choice": 2, "cell": {"a": 4.328, "c": 10.11}, "sites": [["La", "2c", 0.25, 0.25, 0.2437], ["Pt", "2c", 0.25, 0.25, 0.6254], ["Cu", "2a", 0.75, 0.25, 0], ["Ge", "2b", 0.75, 0.25, 0.5], ["Ge", "2c", 0.25, 0.25, 0.8743]], "relaxed_in": "r²SCAN", "before_relaxation": {"source": "a calculated one from the Open Quantum Materials Database", "space_group": "P2_1/m", "cell": {"a": 4.338, "b": 4.337, "c": 10.242, "beta": 90}, "sites": [["La", "2e", 0.2488, 0.25, 0.2568], ["Pt", "2e", 0.2501, 0.25, 0.8708], ["Cu", "2e", 0.7577, 0.25, 0.5], ["Ge", "2e", 0.2563, 0.25, 0.6249], ["Ge", "2e", 0.7494, 0.25, 0.9998]]}}, "notes_on_the_results": {"notes": ["The crystal's relaxation began in space group P2_1/m with 10 atoms in the primitive cell, and ended within 0.03 Å of the higher symmetry of space group P4/nmm.", "No lower state came from starting with parallel spins."]}, "run_times": {"relaxation_and_ground_state": ["The learned potential PET-MAD, first guess at the structure, which DFT may not use (10 atoms): 13 s on 4 vCPUs (AMD EPYC).", "r²SCAN single point, 2 runs (10 atoms): 13 s (168 k-points, light settings) and 15 s (60 k-points, spin-polarised) on 4 vCPUs (AMD EPYC).", "r²SCAN single point, 2 runs (10 atoms, 168 k-points, spin-polarised, light settings): 10 s each on 16 vCPUs (AMD EPYC).", "r²SCAN relaxation, 2 runs (10 atoms): 19 s (196 k-points, 7 steps) and 27 s (486 k-points, 5 steps) on 16 vCPUs (AMD EPYC).", "r²SCAN single point with band energies (10 atoms, 252 k-points, bands at 342 k-points): 17 s on 16 vCPUs (AMD EPYC).", "r²SCAN single point with density of states (10 atoms, 120 k-points, 960-point k-mesh for the density of states): 20 s on 16 vCPUs (AMD EPYC).", "r²SCAN+SOC single point with density of states (10 atoms, 120 k-points, 960-point k-mesh for the density of states): 47 s on 16 vCPUs (AMD EPYC).", "Together these used 43 vCPU-minutes."]}}